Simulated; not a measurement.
{"formula": "Ni10Ga6B", "space_group": "P-31m", "property": "optical response and colour of a metal", "method": {"name": "r²SCAN", "program": "dft", "known_error": "In our tests on 21 metals, its reflectance near 633 nm missed the measured one by 4 percentage points in the median, but by 19 to 28 in copper, TiN and AuAl₂, and in an earlier test by 38 in VN."}, "notes": ["The spectrum is that of independent particles, without local fields or spin–orbit coupling. The free electrons' damping isn't calculated, but taken as 0.1 eV. The transitions between bands are smeared by 0.1 eV, and their lifetimes, which would smooth peaks and dips, are left out.", "A reflectance is a flat surface's at normal incidence, and the colour is that of its mirror reflection in daylight. They and ε are means over polarisations. The film is free-standing and has that mean ε, and the sunlight is AM1.5G. The sphere is far smaller than the wavelength, and a value for a range is a mean over photon energy.", "The lowest plasmon is taken as the first energy at which ε₁ rises through zero with an ε₂ under 2, or under 5 if that zero is sharp. The strongest peak of energy loss can lie far higher. Over 8 eV ε₁ often grazes zero, so the plasmon can be many eV wide, and another zero could have counted. Its energy hasn't been tested against measurement."], "values": {"unscreened_plasma_energy_of_free_electrons_eV": 3.95, "least_unscreened_plasma_energy_over_polarisations_eV": 3.75, "polarisation_of_plasmon_and_onset": "along c", "lowest_plasmon_eV": 17.08, "interband_onset_eV": null, "reflectance_percent": {"450 nm": 41, "550 nm": 47, "633 nm": 51, "650 nm": 52}, "permittivity_at_633_nm": {"ε1": -1.3, "ε2": 16}, "interband_ε2": {"0.5 eV": 47, "0.75 eV": 28, "1 eV": 33, "1.25 eV": 30, "1.5 eV": 23, "2 eV": 15, "3 eV": 9.9, "5 eV": 10}, "plasmonic_quality_−ε1/ε2_at_633_nm": 0.09, "colour_CIELAB": {"L*": 74, "a*": 1, "b*": 7, "C*": 7}, "sunlight_absorbed_by_an_opaque_piece_percent": 45, "daylight_through_a_10_nm_film_percent": 32, "width_of_hyperbolic_range_eV": 0.0, "absorption_of_a_small_sphere_in_water_um2_per_um3": {"400 to 700 nm": 18, "700 to 1350 nm": 6.0}, "mean_interband_ε2_from_800_to_2500_nm": 31}, "structure": {"cell": {"a": 6.842, "c": 4.817}, "sites": [["Ni", "2c", "1/3", "2/3", 0], ["Ni", "2d", "1/3", "2/3", 0.5], ["Ni", "6k", 0.227, 0, 0.2599], ["Ga", "6k", 0.4021, 0, 0.7517], ["B", "1a", 0, 0, 0]], "relaxed_in": "r²SCAN", "starting_structure": "a calculated one from the Alexandria database"}, "ground_state": {"method": "r²SCAN", "program": "dft", "energy_above_hull_meV_per_atom": 57, "magnetic_order": "none"}, "notes_on_the_results": {"notes": ["The free electrons' plasma energy is 3.95 eV (3.8 across c and 4.3 along c). The plasmon is given for light polarised along c, where the crystal conducts best. That polarisation's ε₁ first rises through zero at 0.84 eV, but with an ε₂ of 19 that is too damped to count as a plasmon. The lowest zero that is sharp, or has little loss, is the plasmon at 17.08 eV.", "Up to 8 eV, the mean ε₂ of the transitions between bands has a local peak of 11 at 5.6 eV. For light polarised along c, the ε₂ of the transitions between bands is already over 1 at 0.3 eV, the lowest energy that is looked at, so no onset is given. A clear window, in which it stays under 1 just above the plasmon, is looked for only where the plasmon lies under 5 eV.", "At 633 nm, depending on the polarisation, it reflects 54% across c and 44% along c, a contrast of 10 points.", "The absorption of a small sphere of it in water has no strong, clear peak between 0.5 and 5 eV, but rises to 39 μm² per μm³ by 5 eV. The sphere's plasmon needs ε₁ near −3.5 and a small ε₂.", "From 2.02 eV to 2.82 eV, ε₁ is negative for one polarisation and positive for another, and that is the widest of several such stretches. But to count as hyperbolic it has to be larger in size than ε₂ in both, and no such range is 0.05 eV wide. Within that stretch it comes nearest at 2.20 eV, where ε is −2.6 + 16i across c and 1.9 + 9.0i along c."]}, "run_times": {"this_property": ["r²SCAN single point with independent-particle optics (17 atoms, 324 k-points, 248 bands, k·p interpolation between the k-points): 6.2 min on 4 vCPUs (Intel Xeon)."]}}